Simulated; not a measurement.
{"formula": "TbInO3", "space_group": "P6_3cm", "property": "relaxed structure and ground state", "method": {"name": "SCAN", "program": "VASP 6.6.1", "in_general": "The crystal is relaxed with density functional theory in VASP, a plane-wave PAW code, using SCAN, a meta-GGA functional, with spin. DFT starts from a learned potential's guess (PET-MAD or PET-OMat) where that lies near the starting structure, and from the starting structure too where the guess goes far. A few collinear magnetic orders are tried wherever a moment survives, and the relaxation keeps the starting symmetry unless such an order lowers it. All this is at 0 K, for perfectly ordered crystals, without zero-point energy, spin–orbit coupling, a Hubbard U or long-range dispersion forces. VASP gives the energies, forces and stresses, and our own optimiser moves the atoms and the cell, with the stress corrected for the finite cutoff.", "caveats": ["Holding 4f in the core can leave false steps in formation energy against La and Lu, which keep it in the valence. We haven't measured them in SCAN. A frozen 4f shell overstates the lanthanides' contraction. In our r²SCAN tests against measured cells, insulators' volumes were typically 2% too large with Pr or Nd and 1 to 2% too small with Dy to Tm, against 0.5% too large with Y, La or Lu.", "Tb's filled 4f level can really lie above the anions' bands, and narrow the gap greatly. Tb₂O₃'s measured optical gap is 3.8 eV (quoted by Gillen et al., arXiv:1208.0503), while in our test HSE06 gave 5.1 with that shell frozen.", "Our PAW files hold the 4f electrons of Tb in the core, as those of a trivalent ion, so its 4f moments and levels are left out unless a method treats that shell by name."]}, "notes": ["Tb is calculated as trivalent, with its 4f electrons held in the core, so their moment and levels are left out.", "Holding 4f in the core can leave false steps in formation energy against La and Lu, which keep it in the valence. We haven't measured them in SCAN. A frozen 4f shell overstates the lanthanides' contraction. In our r²SCAN tests against measured cells, insulators' volumes were typically 2% too large with Pr or Nd and 1 to 2% too small with Dy to Tm, against 0.5% too large with Y, La or Lu. Tb's filled 4f level can really lie above the anions' bands, and narrow the gap greatly. Tb₂O₃'s measured optical gap is 3.8 eV (quoted by Gillen et al., arXiv:1208.0503), while in our test HSE06 gave 5.1 with that shell frozen."], "structure": {"cell": {"a": 6.289, "c": 12.245}, "sites": [["Tb", "2a", 0, 0, 0], ["Tb", "4b", "1/3", "2/3", 0.0365], ["In", "6c", 0.3332, 0, 0.2706], ["O", "2a", 0, 0, 0.3028], ["O", "4b", "1/3", "2/3", 0.2416], ["O", "6c", 0.3046, 0, 0.0995], ["O", "6c", 0.3638, 0, 0.4396]], "relaxed_in": "SCAN", "starting_structure": "a measured one from the Crystallography Open Database", "before_relaxation": {"space_group": "P6_3cm", "cell": {"a": 6.309, "c": 12.307}, "sites": [["Tb", "2a", 0, 0, 0], ["Tb", "4b", "1/3", "2/3", 0.0321], ["In", "6c", 0.334, 0, 0.2688], ["O", "2a", 0, 0, 0.3], ["O", "4b", "1/3", "2/3", 0.246], ["O", "6c", 0.317, 0, 0.1001], ["O", "6c", 0.3654, 0, 0.4367]]}}, "values": {"volume_Å3_per_atom": 13.98, "density_g_per_cm3": 7.64, "formation_energy_eV_per_atom": -2.86, "band_gap_eV": 2.54, "least_direct_gap_eV": 2.71, "magnetic_order_without_4f_moments": "none"}, "measured": ["Measured at an unlisted temperature: a = 6.309 Å and c = 12.307 Å (Min et al., Crystals, 2023; COD 1568586). The relaxed volume is 1.1% smaller. In the measured cell, the relaxed fractional coordinates put every atom within 0.09 Å of its measured place."], "notes_on_the_results": {"notes": ["Relaxed TbInO₃: space group P6_3cm, 30 atoms in the primitive cell, 13.98 Å³ per atom, 7.64 g/cm³", "Neighbours: Tb1 and Tb2 have 7 O at 2.27 to 2.51 Å. In has 5 O (1 at 2.08, 1 at 2.10 and 3 at 2.13 Å) [InO₅ trigonal bipyramid]. O1 and O2 have 3 In at 2.13 Å and 1 Tb at 2.41 to 2.51 Å. O3 and O4 have 1 In at 2.08 to 2.10 Å and 3 Tb at 2.27 to 2.40 Å. The shortest Tb–In distance is 3.50 Å, In–In 3.63 Å and Tb–Tb 3.63 Å.", "Formation energy: −2.860 eV per atom, from hcp Tb (space group P6_3/mmc, with weak ferromagnetic 5d moments in SCAN), tetragonal In (space group I4/mmm) and O₂ molecules.", "Magnetism: no moments survive from a start with parallel spins. Tb's 4f moment is left out, since its 4f electrons are held in the core.", "Band gap (SCAN): 2.54 eV, indirect, from a point near k = (0.4, 0, 0) to Γ. The least direct gap is 2.71 eV, at Γ. Here k is in the reciprocal axes of the conventional cell."]}, "run_times": {"this_calculation": ["The learned potential PET-OMat, first guess at the structure, which DFT may not use (30 atoms): 9 s on 4 vCPUs (AMD EPYC).", "VASP, SCAN single point (30 atoms, 18 k-points, spin-polarised, light settings): 24 min on 4 vCPUs (AMD EPYC).", "VASP, SCAN single point (30 atoms, 75 k-points): 7.3 min on 16 vCPUs (Intel Xeon).", "The learned potential PET-OMat, finite-difference Hessian to precondition DFT's relaxation (30 atoms): 10 s on 4 vCPUs (AMD EPYC).", "VASP, SCAN relaxation (30 atoms, 18 k-points, 4 steps): 10 min on 16 vCPUs (Intel Xeon).", "VASP, SCAN single point with band energies (30 atoms, 32 k-points, bands at 53 k-points): 44 min on 16 vCPUs (AMD EPYC).", "Together these used 18 vCPU-hours."]}}